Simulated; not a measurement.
{"title": "Further dissociation, on bare Pt(111): first SiH₄ dissociates at its bond to H; and in this step the fragment gives H to the face", "sort": "further dissociation", "process": "Steps of this sort occur in chemical vapour and atomic layer deposition. These molecules and this surface are one of many combinations that were calculated for comparison, and need not be a working process.", "equation": "SiH₃* → SiH₂* + H*", "notation": "A star marks what is bound to the surface.", "surface": "bare Pt(111), carrying the product of SiH₄ → SiH₃* + H*. Its Si atom is bonded to one Pt of the face's own", "molecules": ["SiH₄, silane"], "series": [{"series": "on several surfaces: first SiH₄ dissociates at its bond to H; and in this step the fragment gives H to the face", "what_changes": "the surface", "here": "bare Pt(111)"}, {"series": "on bare Pt(111): SiH₄ loses one H after another, the first as it arrives from the gas", "what_changes": "the number of ligands already lost", "here": 1}], "method": {"slab": "The slab was cut from the bulk crystal, with 4 atomic layers. The lowest 2 are held at the bulk's places. The cell has r²SCAN+rVV10's own lattice constants. For this record DFT relaxed all but the 32 held atoms of the slab's 69 (Pt₆₄SiH₄), in a periodic cell of 11.10 by 11.10 Å at 120° (1.07 nm²) that is 22.5 Å high.", "dft": "Plane-wave PAW DFT in our DFT code, with a cutoff of 570 eV (around which the plane waves fade out), a 3×3 mesh of k-points centred on Γ, Gaussian smearing of 0.2 eV and a dipole correction. Structures were converged on r²SCAN+rVV10's own forces, to 0.03 eV/Å unless a doubt says otherwise, by our optimiser, in which a learned potential only chooses the next point. Each energy is then a single point with a search for lower electronic states, magnetic ones included. The values in rev-vdW-DF2 and RPBE are such single points on r²SCAN+rVV10's structures, and not those methods' own minima or saddles. RPBE has no dispersion term, so can put a state that dispersion binds, as it does a large adsorbed molecule, far too high.", "search": "Paths were searched with the potential PET-MAD (PET-MAD-S 1.6, learned from r²SCAN without spin), with D3(BJ) added. From 9 choices of reacting atoms it relaxed 160 poses with the bonds half made, tried to climb from 32 of them to saddles, and drove the bonds from 20 other starts, and found 11 paths, repeats included. The choices were of these sorts: towards a Pt atom bonded to nine Pt and one Si; towards a Pt atom bonded to nine Pt; towards a PtH bonded to nine Pt. A second learned potential made 153 further searches for saddles. 3 of the lowest paths were then tried in DFT. The record gives one that runs downhill from the gas if there is one, and otherwise the lowest, preferring those without side reactions. A lower path, or another reaction altogether, may exist.", "zero_point_terms": "They are harmonic, from the vibrations of 6 atoms at and around the reacting bonds, with all the others held. Each is for r²SCAN+rVV10's own states, and needn't suit a method whose value is between others.", "warnings": "The optimiser's points go through the program's interface for dynamics, which can warn of a trajectory's energy whenever the search jumps to an unrelated structure. A real change of electronic state at a given structure shows against its single point, and is then listed as a doubt."}, "known_errors": ["This sort of step hasn't been checked against measurements. Where 17 of our saddles' energies from the gas were set against experiments, mostly for small molecules on silicon and metals, r²SCAN+rVV10 was off by 0.38 eV on average (70% of their mean size), and too low in 16. On the same structures the error was 0.30 eV (55%) in rev-vdW-DF2, 0.28 eV (51%) in RPBE.", "In 97 random steps of this kind, searched with one potential, a second search with twice the tries found a path more than 0.1 eV lower, or one with no barrier, in 16, where barriers averaged 0.9 eV. Three slower ones hadn't ended, and neither search can find a mechanism that wasn't among its routes.", "On our structures, mostly of non-metals, VASP's single points repeated 133 of r²SCAN+rVV10's barriers to 0.008 eV on average (1% of their mean size), and 159 reaction energies to 0.012 eV (1%). A finer k-mesh moved such values by under 0.01 eV on average (under 1%), and by 0.17 eV at most.", "Energies are electronic ones, extrapolated to no smearing, with no zero-point, thermal or entropy terms and no spin–orbit coupling. They hold for this slab and coverage, and the slab's size wasn't varied for this case."], "doubts": ["Some of these results are doubtful; see the notes after them."], "reacting_bonds": {"site_and_mechanism": "towards a Pt atom bonded to nine Pt", "bonds_to_break": ["Si65–H66"], "pairs_that_the_search_drew_together": ["H66–Pt52"]}, "outcome": "No barrier was found along this path. DFT followed it downhill to the reacted state. It starts 0.00 eV above the surface before the step. That took a rough scan of the bonds' lengths out of a shallow minimum, which rose by no more than 0.01 eV.", "values": [{"quantity": "barrier from the path's start to its end", "definition": "No saddle was found, in r²SCAN+rVV10. The other methods didn't test that.", "eV": {"r²SCAN+rVV10": 0.0}}, {"quantity": "reaction energy", "definition": "The energy of the path's end less that of the surface before the step. It's negative where the step releases energy. The product is the minimum in which this path ends, and may not be the lowest.", "eV": {"r²SCAN+rVV10": -1.03, "rev-vdW-DF2": -0.88, "RPBE": -0.77}, "agreement": "The slab's 2 methods with dispersion agree on the sign, and span 0.15 eV, or 15% of r²SCAN+rVV10's value. RPBE, without dispersion, has the same sign as r²SCAN+rVV10.", "zero_point_term_to_add_eV": {"r²SCAN+rVV10": -0.05}}], "notes": ["A separate search over sites and conformers found no product of this equation alone that lies more than 0.05 eV below this path's."], "states": {"about": "All of these are r²SCAN+rVV10's, unless a key names another method. An atom's number is its place in the cell, and a bonded neighbour is any atom within about 1.3 times the sum of the covalent radii, which at a saddle can be a mere contact. Energies count from the surface before the step, with any arriving gas far away. Stiff vibrations are the harmonic ones above 1300 cm⁻¹, of the atoms around the reacting bonds alone. A d band's centre is taken from 10 eV below the Fermi level to 5 eV above. The dipole is the whole cell's, and is positive where its positive end is on top.", "in_order": [{"state": "the surface before the step", "is": "a minimum", "energy_eV": 0.0, "lengths_Å": {"Si65–H66": 1.49, "H66–Pt52": 3.54}, "stiff_vibrations_per_cm": [2165, 2177, 2185], "bonded_neighbours_Å": {"Pt52": "9 Pt at 2.74 to 2.80", "Si65": "H68 1.49, H66 1.49, H69 1.49, Pt64 2.31", "H66": "Si65 1.49"}, "bader_charges_e": {"Pt52": -0.05, "Si65": 2.65, "H66": -0.68}, "work_function_eV": 5.69, "d_band_centres_from_the_fermi_level_eV": {"Pt52": -2.47}, "dipole_e_Å": 0.06}, {"state": "the path's start", "is": "a minimum", "energy_eV": 0.0, "lengths_Å": {"Si65–H66": 1.49, "H66–Pt52": 3.07}}, {"state": "the path's end", "is": "a minimum", "energy_eV": -1.03, "lengths_Å": {"Si65–H66": 3.04, "H66–Pt52": 1.75}, "stiff_vibrations_per_cm": [1382, 2164, 2172], "bonded_neighbours_Å": {"Pt52": "H66 1.75, Si65 2.32, 9 Pt at 2.78 to 2.93", "Si65": "H68 1.49, H69 1.49, Pt64 2.29, Pt52 2.32", "H66": "Pt56 1.74, Pt52 1.75"}, "bader_charges_e": {"Pt52": -0.48, "Si65": 2.49, "H66": -0.01}, "work_function_eV": 5.49, "dipole_e_Å": 0.18, "other_bonds_since_the_reactants": "Pt52–Si65 and Pt56–H66 formed"}]}, "structures": {"about": "Positions in Å of the reacting groups and the atoms that hold them, with the vacuum along +z. The slab is periodic in its plane, so two bonded atoms may be printed a cell apart. The minima and saddles are r²SCAN+rVV10's.", "the path's start": "Pt52 12.50 4.02 12.80; Pt56 15.25 4.00 12.78; Pt64 9.75 3.99 12.93; Si65 9.96 3.87 15.23; H66 11.38 3.99 15.65; H68 9.18 4.97 15.87; H69 9.43 2.57 15.73", "the path's end": "Pt52 12.50 4.02 12.99; Pt56 15.27 4.00 12.86; Pt64 9.68 3.99 12.91; Si65 11.01 3.93 14.78; H66 13.95 3.82 13.97; H68 11.00 5.11 15.68; H69 11.03 2.71 15.63"}, "notes_on_the_results": {"doubts": ["The program warned of the electronic state or energy of the surface before the step (unconfirmed nonmagnetic state).", "The program warned of the electronic state or energy of the path's start (unconfirmed nonmagnetic state).", "The program warned of the electronic state or energy of the path's end (unconfirmed nonmagnetic state)."]}, "run_times": ["search for the lowest product with the learned potential PET-MAD and D3(BJ), 2 runs (69 atoms): 168 to 430 s each on 16 vCPUs (AMD EPYC).", "first guesses at the step's saddles with the learned potential PET-MAD and D3(BJ), 2 runs (69 atoms): 224 to 287 s each on 16 vCPUs (AMD EPYC, Intel Xeon).", "relaxations with a learned potential, and not DFT, 2 runs (69 atoms): 7 to 37 s each on one shared H100.", "checks of the proposed structures with the learned potential PET-MAD and D3(BJ), 3 runs (69 atoms): 21 to 105 s each on 8 vCPUs (AMD EPYC, Intel Xeon).", "r²SCAN+rVV10 relaxation in our DFT code, with the learned potential PET-MAD choosing the steps, 7 runs (64 to 69 atoms): 132 to 469 s each on 16 vCPUs (AMD EPYC, Intel Xeon).", "r²SCAN+rVV10 single point in our DFT code, with a search for lower electronic states, 9 runs (64 to 69 atoms): 1,340 to 4,439 s each on 16 vCPUs (AMD EPYC, AMD EPYC 9755, Intel Xeon, Intel Xeon 6975P-C).", "r²SCAN+rVV10 relaxation of a molecule in our DFT code, with the learned potential PET-MAD choosing the steps (5 atoms): 14 s on 8 vCPUs (AMD EPYC).", "r²SCAN+rVV10 single point of a molecule in our DFT code, with a search for lower electronic states (5 atoms): 24 s on 8 vCPUs (AMD EPYC).", "search for the step's paths with the learned potential PET-MAD and D3(BJ) (69 atoms): 1,286 s on 16 vCPUs (AMD EPYC).", "searches for saddles and their ends with a learned potential, and not DFT, 3 runs (69 atoms): 17 to 52 s each on one shared H100.", "turning groups about their bonds, with no energies: 3 s on 4 vCPUs (AMD EPYC).", "r²SCAN+rVV10 search for saddles and their ends in our DFT code, with the learned potential PET-MAD choosing the steps (69 atoms): 27,677 s on 16 vCPUs (AMD EPYC).", "rev-vdW-DF2 single point in our DFT code, with a search for lower electronic states, 2 runs (69 atoms): 306 to 577 s each on 16 vCPUs (AMD EPYC, Intel Xeon).", "RPBE single point in our DFT code, with a search for lower electronic states, 2 runs (69 atoms): 315 to 727 s each on 16 vCPUs (AMD EPYC, Intel Xeon).", "r²SCAN+rVV10 force constants by finite differences in our DFT code, 2 runs (69 atoms): 2,031 to 2,800 s each on 16 vCPUs (Intel Xeon)."]}